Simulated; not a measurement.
{"formula": "YRhPtSi2", "space_group": "I-4m2", "property": "relaxed structure and formation energy", "method": {"name": "r²SCAN", "program": "dft", "known_error": "On alloys and other crystals with few anions or none in our tests, it missed measured formation enthalpies by 0.05 eV per atom and volumes by 1.5% on average. Its competing phases and elements may have used any of our builds. Put on one zero, their energies agreed within 0.13 meV per atom in nine of ten, but about one magnetic run in fifty ended in another state."}, "notes": ["A learned potential took the relaxation's first steps, and DFT finished it. No distortion of lower symmetry was looked for, except any that an order of spins or orbitals brings, so the crystal may be unstable against one.", "The values with spin–orbit coupling rest on a further run, with no atom moved. All the others leave it out.", "The hull is built from a list of measured and predicted phases of these elements, in the same method. Most of those were relaxed by a learned potential and then loosely by DFT, which in a few left the potential's cell as it was.", "In our tests the cohesive energies of 22 transition metals missed by 0.4 eV per atom on average, and a compound carries its elements' errors in proportion.", "The states at the Fermi level are averaged over about 0.1 eV.", "The formation energy is relative to hcp Y (ferromagnetic in r²SCAN, unlike the real metal; the moments lower that metal by about 40 meV per Y atom), fcc Rh, fcc Pt and diamond Si."], "values": {"formation_energy_eV_per_atom": -1.152, "energy_above_hull_meV_per_atom": 48, "cohesive_energy_eV_per_atom": 6.07, "band_gap_eV": 0.0, "states_at_fermi_level_per_eV_per_atom": 0.48, "unenhanced_sommerfeld_coefficient_mJ_per_K2_per_mol_of_atoms": 1.13, "density_g_per_cm3": 8.93, "volume_Å3_per_atom": 16.47, "magnetic_order": "none", "formation_energy_with_spin_orbit_eV_per_atom": -1.146, "band_gap_with_spin_orbit_eV": 0.0, "states_at_fermi_level_with_spin_orbit_per_eV_per_atom": 0.49, "dimensions_of_bonding": 3, "is_polar": false, "nearest_neighbours_Å": {"Si–Si": 2.35, "Pt–Si": 2.43, "Rh–Si": 2.43, "Y–Si": 3.09}, "neighbours": {"Y": "8 Si at 3.09 Å, 4 Rh at 3.23 Å and 4 Pt at 3.23 Å", "Rh": "4 Si at 2.43 Å, 4 Pt at 2.86 Å and 4 Y at 3.23 Å", "Pt": "4 Si at 2.43 Å, 4 Rh at 2.86 Å and 4 Y at 3.23 Å", "Si": "1 Si at 2.35 Å, 2 Rh at 2.43 Å, 2 Pt at 2.43 Å and 4 Y at 3.09 Å"}, "lowest_mixture_of_other_formulas": [{"formula": "Y2RhPt3Si4", "space_group": "P-4m2", "share_of_atoms": 0.667, "formation_energy_eV_per_atom": -1.186, "structure_is_from": "Alexandria"}, {"formula": "YRh2Si2", "space_group": "I4/mmm", "share_of_atoms": 0.333, "formation_energy_eV_per_atom": -1.194, "structure_is_from": "the Materials Project"}], "energy_above_that_mixture_meV_per_atom": 36}, "structure": {"cell": {"a": 4.042, "c": 10.083}, "sites": [["Y", "2a", 0, 0, 0], ["Rh", "2c", 0, 0.5, 0.25], ["Pt", "2d", 0, 0.5, 0.75], ["Si", "4e", 0, 0, 0.3835]], "relaxed_in": "r²SCAN", "before_relaxation": {"source": "a calculated one from the Alexandria database", "space_group": "I-4m2", "cell": {"a": 4.056, "c": 10.162}, "sites": [["Y", "2a", 0, 0, 0], ["Rh", "2c", 0, 0.5, 0.25], ["Pt", "2d", 0, 0.5, 0.75], ["Si", "4e", 0, 0, 0.3846]]}}, "notes_on_the_results": {"notes": ["The crystal lies 48 meV per atom above another structure of this formula, one built by analogy with a form of YIrPtSi₂, in space group P4/nmm. That structure has a formation energy of −1.201 eV per atom and 16.7 Å³ per atom, and is listed with 10 atoms in its primitive cell. On its own mesh of k-points, that structure's gap is zero in r²SCAN.", "No lower state came from starting with parallel or opposed spins."]}, "run_times": {"relaxation_and_ground_state": ["The learned potential PET-MAD, first guess at the structure, which DFT may not use (5 atoms): 13 s on 4 vCPUs (AMD EPYC).", "r²SCAN single point, 10 runs: from 6 s (5 atoms, 400 k-points, light settings) to 27 s (10 atoms, 200 k-points, spin-polarised, light settings) on 4 vCPUs, summing to 2.0 min.", "r²SCAN single point (10 atoms, 288 k-points, spin-polarised, light settings): 12 s on 16 vCPUs (AMD EPYC).", "r²SCAN relaxation (5 atoms, 512 k-points, 6 steps): 12 s on 4 vCPUs (AMD EPYC).", "r²SCAN single point with band energies (5 atoms, 512 k-points, bands at 284 k-points): 21 s on 4 vCPUs (Intel Xeon).", "r²SCAN single point with density of states (5 atoms, 243 k-points, 1,944-point k-mesh for the density of states): 11 s on 4 vCPUs (Intel Xeon).", "r²SCAN+SOC single point with density of states (5 atoms, 243 k-points, 1,944-point k-mesh for the density of states): 10 s on 16 vCPUs (AMD EPYC).", "Together these used 18 vCPU-minutes."]}}